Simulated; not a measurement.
{"formula": "Ge5Te6", "space_group": "R-3m", "property": "phonon spectrum", "method": {"name": "harmonic phonons by finite displacements in r²SCAN+rVV10", "program": "The DFT code for the forces and phonopy 4.13 for the interpolation, with our own scripts for the force constants and sums", "known_error": "In our tests on crystals that r²SCAN makes metals without moments, the entropy at 298 K was typically 2% from the measured one and at worst 13% too low (13 crystals), the highest optical frequency at Γ, without any longitudinal shift, typically 4% and at worst 14% (14), and the zone's boundary wasn't tested."}, "notes": ["The force constants are from frozen waves at 4 distinct wavevectors, on a superlattice that is at least 8 Å across. One 10.5 Å across wasn't run, since it might have passed our limits on one calculation's memory, time or number of runs. The softest waves were calculated again with more k-points.", "The electrons are smeared by 0.15 eV, which weakens any anomaly that comes from the Fermi surface.", "The sums over the modes are given whether or not the crystal survives to each temperature, and leave out anharmonicity, thermal expansion and the electrons' part.", "The k-points can move a metal's low modes far: in our tests a denser mesh raised one by half in one metal, and made a large imaginary one real in another.", "An instability that the Fermi surface causes between the calculated wavevectors could be missed, as could a weak one to a uniform strain.", "The Debye temperature is that of a Debye spectrum with the same mean frequency, and can lie far from the usual one, which rests on the sound waves.", "The dispersion's lines are in the reciprocal axes of the conventional cell, and run from Γ up to the wave that doubles the primitive cell. A point with * is interpolated, which is least sure for the lowest branches, and can make a real mode imaginary. On a superlattice under 10 Å across, a low mode with * can be off by half or more, as one was in our test of HfVGe.", "Wavevectors q are in the reciprocal axes of the conventional cell.", "The values leave out spin–orbit coupling."], "caution": "Some of these results are doubtful; see the notes after them.", "structure": {"cell": {"a": 4.071, "c": 62.093}, "sites": [["Ge", "3a", 0, 0, 0], ["Ge", "6c", 0, 0, 0.2754], ["Ge", "6c", 0, 0, 0.451], ["Te", "6c", 0, 0, 0.0833], ["Te", "6c", 0, 0, 0.1918], ["Te", "6c", 0, 0, 0.3609]], "relaxed_in": "r²SCAN+rVV10", "starting_structure": "a calculated one, made by putting other elements into a structure from the Materials Project or the Crystallography Open Database and relaxing it with the learned potential PET-OMat"}, "values": {"has_imaginary_modes": false, "highest_frequency_cm-1": 199, "optical_frequencies_at_gamma_cm-1": [23, 23, 33, 34, 34, 38, 53, 53, 70, 70, 70, 78, 78, 82, 104, 104, 109, 116, 119, 119, 133, 133, 150, 150, 150, 150, 165, 183, 198, 199], "frequencies_at_zone_boundary_cm-1": {"q = (0, 0, 3/2)": [10, 10, 16, 16, 16, 26, 36, 36, 39, 53, 53, 67, 70, 70, 77, 77, 82, 105, 105, 108, 115, 121, 121, 131, 131, 150, 150, 150, 150, 163, 182, 198, 199], "q = (1/2, 0, 1/2)": [40, 51, 58, 60, 61, 63, 69, 73, 73, 81, 82, 84, 87, 91, 98, 100, 100, 108, 110, 113, 118, 118, 122, 127, 128, 134, 137, 141, 141, 147, 166, 182, 185], "q = (0, 1/2, 1)": [41, 51, 53, 57, 65, 66, 70, 72, 74, 79, 81, 84, 89, 91, 97, 99, 100, 107, 110, 113, 117, 118, 122, 127, 127, 135, 136, 141, 142, 146, 167, 181, 185]}, "dispersion_cm-1": {"(ζ, 0, 0)": {"ζ = 0": [0, 0, 0, 23, 23, 33, 34, 34, 38, 53, 53, 70, 70, 70, 78, 78, 82, 104, 104, 109, 116, 119, 119, 133, 133, 150, 150, 150, 150, 165, 183, 198, 199], "ζ = 3/4*": [32, 41, 47, 51, 59, 60, 61, 64, 69, 71, 71, 74, 81, 83, 87, 96, 97, 103, 107, 111, 121, 122, 123, 134, 139, 142, 143, 147, 149, 155, 157, 177, 178], "ζ = 3/2": [41, 51, 53, 57, 65, 66, 70, 72, 74, 79, 81, 84, 89, 91, 97, 99, 100, 107, 110, 113, 117, 118, 122, 127, 127, 135, 136, 141, 142, 146, 167, 181, 185]}, "(ζ, ζ, 0)": {"ζ = 0": [0, 0, 0, 23, 23, 33, 34, 34, 38, 53, 53, 70, 70, 70, 78, 78, 82, 104, 104, 109, 116, 119, 119, 133, 133, 150, 150, 150, 150, 165, 183, 198, 199], "ζ = 1/3*": [58, 58, 66, 68, 70, 72, 72, 80, 80, 87, 87, 91, 92, 97, 97, 102, 102, 104, 107, 117, 117, 129, 129, 134, 135, 137, 139, 140, 140, 149, 150, 160, 160], "ζ = 1/2": [41, 51, 53, 57, 65, 66, 70, 72, 74, 79, 81, 84, 89, 91, 97, 99, 100, 107, 110, 113, 117, 118, 122, 127, 127, 135, 136, 141, 142, 146, 167, 181, 185]}, "(0, 0, ζ)": {"ζ = 0": [0, 0, 0, 23, 23, 33, 34, 34, 38, 53, 53, 70, 70, 70, 78, 78, 82, 104, 104, 109, 116, 119, 119, 133, 133, 150, 150, 150, 150, 165, 183, 198, 199], "ζ = 3/4*": [6, 6, 10, 20, 20, 30, 35, 35, 39, 53, 53, 69, 70, 70, 78, 78, 82, 105, 105, 109, 115, 120, 120, 132, 132, 150, 150, 150, 150, 164, 183, 198, 199], "ζ = 3/2": [10, 10, 16, 16, 16, 26, 36, 36, 39, 53, 53, 67, 70, 70, 77, 77, 82, 105, 105, 108, 115, 121, 121, 131, 131, 150, 150, 150, 150, 163, 182, 198, 199]}}, "density_of_states": {"bin_width_cm-1": 10, "percent_of_modes": [0, 0, 1, 2, 4, 6, 9, 12, 9, 7, 9, 5, 9, 8, 8, 4, 3, 3, 1, 0]}, "mean_frequency_cm-1": 103, "mean_frequency_by_element_cm-1": {"Ge": 112, "Te": 96}, "debye_temperature_of_the_mean_frequency_K": 198, "widest_gap_cm-1": 0, "zero_point_energy_meV_per_atom": 19.2, "vibrational_free_energy_meV_per_atom": {"50 K": 18, "100 K": 11, "200 K": -18, "298 K": -59, "600 K": -228, "1000 K": -513}, "vibrational_entropy_J_per_K_mol_atoms": {"50 K": 7.6, "100 K": 19.4, "200 K": 35.0, "298 K": 44.6, "600 K": 61.8, "1000 K": 74.5}, "isochoric_heat_capacity_J_per_K_mol_atoms": {"50 K": 13.0, "100 K": 20.5, "200 K": 23.7, "298 K": 24.4, "600 K": 24.8, "1000 K": 24.9}, "isochoric_specific_heat_at_298_K_J_per_g_K": 0.237, "mean_on_site_force_constant_N_per_m": {"Ge": 61, "Te": 77}, "rms_displacement_along_one_axis_at_298_K_Å": {"Ge": 0.123, "Te": 0.104}, "rms_displacement_along_one_axis_at_0_K_Å": {"Ge": 0.05, "Te": 0.04}, "rms_displacement_by_axis_at_298_K_Å": {"Ge": {"c": 0.137, "perpendicular to c": 0.116}, "Te": {"c": 0.117, "perpendicular to c": 0.098}}}, "ground_state": {"method": "r²SCAN+rVV10", "program": "dft", "energy_above_hull_meV_per_atom": 24, "magnetic_order": "none"}, "notes_on_the_results": {"notes": ["The zone's boundary is listed only where a wave doubles the cell. The softest mode there has 70% of its kinetic energy on Te and 30% on Ge, and moves the atoms mostly perpendicular to c.", "The spectrum has no gap wider than 6 cm⁻¹.", "The displacements are rough, since they rest on long waves that slide layers, chains or molecules past one another."]}, "run_times": {"this_property": ["r²SCAN+rVV10 single point, 50 runs: from 7 s (11 atoms, 392 k-points) to 9.9 min (22 atoms, 676 k-points) on 16 vCPUs, summing to 94 min.", "phonopy, phonon spectrum and thermal properties from given force constants (11 atoms): 2 s on 4 vCPUs (Intel Xeon).", "phonopy, phonon density of states from given force constants (11 atoms): 1 s on 4 vCPUs (Intel Xeon).", "phonopy, phonon dispersion from given force constants (11 atoms): 1 s on 4 vCPUs (Intel Xeon).", "Together these used 25 vCPU-hours."]}}